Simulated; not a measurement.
{"step": "cyclo[CCCHCHCHCH]* → CCHCHCHCHC*", "face": "C54-TiSi₂(131)", "about": "Part of a network of reactions for the thermal atomic layer deposition of TiSi2 on itself. The slab was cut from the crystal at rev-vdW-DF2's lattice (a = 4.805, b = 8.267, c = 8.541 Å), and is 7.5 Å thick, with its lowest 50% of atoms held and Si and Ti outermost. In rev-vdW-DF2 its surface energy is 10% above that of the lowest face that was tried, (111), at chemical potentials midway between those of the film's equilibria with its two neighbouring solids. In rev-vdW-DF2's tests of this slab with Cl, CO and an adatom, a finer k-mesh than the energies' moved an energy of adsorption by up to 0.01 eV (0.8%), a wider cell (where the site was the same) by 0.008 eV (0.5%), and more held layers by 0.01 eV (0.7%), where the percentages are of those energies' mean size. By rev-vdW-DF2's static energies this ending would take up more Si even at the film's Si-poor limit, so a lone fragment here binds to a face that would probably be partly covered. The film is taken to be this form of the crystal, though it may grow in another, or be amorphous.", "method": "Plane-wave PAW DFT in our DFT code. rev-vdW-DF2 made the structures and vibrations, from starts that learned potentials proposed, and r²SCAN+rVV10, optB88-vdW and RPBE are single points on those structures. optB88-vdW is close kin to rev-vdW-DF2, so their agreement shows little, and RPBE has no dispersion, so it binds large fragments too weakly. A star marks what is adsorbed. Each fragment is alone in its cell on a clean face, where a film that grows is crowded and rough. Energies are electronic, with no zero-point energy unless they say so. The slab is Ti24Si48, with its lowest 36 atoms held, in a cell of 1.11 nm² by 25 Å, with a dipole correction. Its k-mesh is 2×2 shifted for structures and 3×3 shifted for energies, which are extrapolated from a Gaussian smearing of 0.2 eV. Each energy had a search for lower electronic states. rev-vdW-DF2's also tested for a magnet, and the other methods have spin only where it found one. Wavenumbers are with the slab held still, so by the reduced mass the stretch of a bond to one of its atoms is too low, by up to about half where that atom is much the lighter. Reactants and products are each at their lowest found, and apart, from runs that aren't among those timed here. Atoms count as bonded within 1.22 times the sum of their covalent radii plus 0.1 Å, and hollows of different stacking aren't told apart.", "search": "The learned potential PET-MAD began 18 scans and 40 guesses with the bonds half made, and refined the lowest, which it also tried at 24 other places. Another learned potential climbed from 32 copies of the lowest tops. DFT tried 4 of the lowest paths, and a lower one may exist. Moves between sites and conformers are taken to be faster than the step. One calculator jumped between all these structures, which is the likely cause of any warning on its trajectory's energy.", "known_errors": ["Against 15 barriers of small molecules on Ru, Rh, Ir and NiAl, derived from measurements (three are those of functionals that match molecular beams, one of them RPBE), the mean absolute error was 0.41 eV (46% of the mean size) in rev-vdW-DF2, 0.50 (55%) in r²SCAN+rVV10, 0.35 (39%) in optB88-vdW and 0.16 (18%) in RPBE. On average rev-vdW-DF2 put the 7 from the gas 0.56 eV (77%) too low, the 5 splittings on the surface 0.29 eV (31%) too low and the 3 recombinations 0.28 eV (22%) too high. In rev-vdW-DF2, 29 differences between them of over 0.2 eV (0.87 on average) were 58% off, and 86% had the right sign. So rev-vdW-DF2 missed our pass mark (0.2 eV and 25%, with differences under 50% off and 85% right in sign). RPBE met it. Trends between faces are barely tested. No measured case had a halogen, a precursor or a large ligand, or was on Mo or a silicide.", "A random 162 steps were searched again on PET-MAD alone, about three times as hard and from another seed. In rev-vdW-DF2 its top was over 0.1 eV lower (about 14% of a typical barrier) in 24, and that much higher in 11. Only 10 of the lower ones were converged saddles that lead to the products, and those were at most 0.5 eV lower.", "As a test of the program alone, VASP made r²SCAN+rVV10 single points on the same structures for 1099 steps of smaller fragments without spin. Its barriers differed from our DFT code's by a mean 0.004 eV (0.6% of their mean size), and by at most 0.03."], "outcome": "The top is a saddle that was converged on DFT's forces, with a negative curvature along its mode. DFT relaxations from its two sides gave the structures before and after it. Those could stop at 0.05 eV/Å, so either may be a shelf and no true minimum.", "top_above_the_reactants_eV": {"rev-vdW-DF2": 1.61, "r²SCAN+rVV10": 1.74, "optB88-vdW": 1.61, "RPBE": 1.43, "range": "0.31 eV, 19% of their mean size (0.13 eV without RPBE)"}, "reaction_energy_eV": {"rev-vdW-DF2": 0.55, "r²SCAN+rVV10": 0.57, "optB88-vdW": 0.59, "RPBE": 0.65, "range": "0.10 eV, 17% of their mean size (0.04 eV without RPBE)", "signs": "agree"}, "rates": {"about": "By transition-state theory, at kT/h over the highest in free energy of the top and the two sides, with no tunnelling, diffusion or count of equivalent paths. Where two fragments meet, a constant is per site, and is to be multiplied by both coverages. The adsorbate's atoms vibrate harmonically on a rigid slab, with imaginary modes and those under 50 cm⁻¹ raised to that, which understates the entropy of what is loosely bound.", "°C": [200, 300, 400], "forward": {"rev-vdW-DF2_zero_point_change_to_the_top_eV": -0.14, "rev-vdW-DF2_prefactor_over_the_top_at_300_°C_per_s": "7.1e+13", "log10_rate_constant_per_s": {"rev-vdW-DF2": [-2.0, 0.8, 2.9], "r²SCAN+rVV10": [-3.3, -0.2, 2.0], "optB88-vdW": [-2.0, 0.9, 2.9], "RPBE": [-0.1, 2.4, 4.2], "range": [3.2, 2.6, 2.2], "range_without_RPBE": [1.3, 1.1, 0.9]}}, "backward": {"rev-vdW-DF2_zero_point_change_to_the_top_eV": -0.04, "rev-vdW-DF2_prefactor_over_the_top_at_300_°C_per_s": "4.3e+13", "log10_rate_constant_per_s": {"rev-vdW-DF2": [2.7, 4.7, 6.1], "r²SCAN+rVV10": [1.5, 3.7, 5.2], "optB88-vdW": [3.1, 5.0, 6.4], "RPBE": [5.6, 7.1, 8.1], "range": [4.1, 3.4, 2.9], "range_without_RPBE": [1.6, 1.3, 1.2]}}}, "in_rev-vdW-DF2": {"apart": {"cyclo[CCCHCHCHCH]*": "C to 1 Si and 1 Ti (×2); C to 1 Ti (×4)", "CCHCHCHCHC*": "C to 1 Si and 2 Ti; C to 1 Ti (×3); C to 1 Si and 1 Ti; C to 2 Si and 1 Ti"}, "along_the_path": {"before": {"eV_against_the_top_on_the_structures_mesh": -0.58, "parting_C1–C2_Å": 1.48, "bonded": "C to 1 Si and 1 Ti (×2); C to 1 Ti"}, "top": {"eV_against_the_top_on_the_structures_mesh": 0.0, "parting_C1–C2_Å": 2.0, "bonded": "C to 1 Si and 2 Ti; C to 2 Si and 1 Ti; C to 1 Ti"}, "after": {"eV_against_the_top_on_the_structures_mesh": -0.51, "parting_C1–C2_Å": 2.91, "bonded": "C to 1 Si and 2 Ti; C to 2 Si and 1 Ti; C to 1 Ti"}}, "at_the_top": {"bonds_to_the_slab_Å": {"C1–Si(s)": [1.9], "C1–Ti(s)": [2.08, 2.42], "C2–Si(s)": [2.02, 2.24], "C2–Ti(s)": [2.09], "C9–Ti(s)": [2.38]}, "own_bonds_Å": {"C2–C3": 1.42, "C3–C5": 1.41, "C5–C7": 1.39, "C1–C9": 1.42, "C7–C9": 1.42}, "bader_charge_e": -2.17, "bader_charges_e": {"C1": -1.05, "C2": -0.96, "C3": -0.05, "C5": -0.03, "C7": -0.03, "C9": -0.17}, "work_function_eV": {"clean": 4.38, "with_it": 4.02}, "d_band_centre_of_the_bonded_atoms_when_clean_eV": 1.09, "largest_move_of_a_slab_atom_Å": 0.29, "wavenumbers_cm-1": "301i 76 131 170 228 300 335 391 403 539 555 599 673 751 818 875 921 972 1060 1158 1200 1209 1338 1367 1455 1480 2958 3037 3065 3082", "structure_Å": "C1 0.00 0.00 1.03; C2 -0.62 -1.90 1.15; C3 -1.42 -2.03 2.31; H4 -1.55 -3.03 2.73; C5 -2.04 -0.96 2.99; H6 -2.77 -1.22 3.77; C7 -1.65 0.37 2.88; H8 -2.09 1.10 3.56; C9 -0.56 0.79 2.07; H10 -0.02 1.67 2.43; Ti(s) -0.33 -1.05 -0.74; Ti(s) -1.24 1.81 0.04; Si(s) 1.41 0.70 -0.04; Si(s) 0.28 -3.45 0.22; Si(s) -2.47 -2.32 -0.04"}}, "run_times": ["a search for a fragment's poses with the learned potential PET-MAD (82 atoms): 798 s on 16 vCPUs (AMD EPYC).", "a search for a step's saddles with the learned potential PET-MAD (82 atoms): 694 s on 16 vCPUs (AMD EPYC).", "rev-vdW-DF2 search for a saddle and its ends in our DFT code, with the learned potential PET-MAD choosing the steps, 2 runs (82 atoms): 464 to 884 s each on 16 vCPUs (Intel Xeon).", "rev-vdW-DF2 relaxation of a slab in our DFT code (72 atoms): 31 s on 16 vCPUs (AMD EPYC).", "rev-vdW-DF2 single point on a slab in our DFT code, with a search for lower electronic states, 3 runs (72 to 82 atoms): 14 to 344 s each on 16 vCPUs (AMD EPYC, Intel Xeon).", "r²SCAN+rVV10 single point on a slab in our DFT code, with a search for lower electronic states, 2 runs (72 to 82 atoms): 104 to 138 s each on 16 vCPUs (AMD EPYC).", "optB88-vdW single point on a slab in our DFT code, with a search for lower electronic states, 2 runs (72 to 82 atoms): 31 to 64 s each on 16 vCPUs (AMD EPYC).", "RPBE single point on a slab in our DFT code, with a search for lower electronic states, 2 runs (72 to 82 atoms): 40 to 45 s each on 16 vCPUs (Intel Xeon).", "searches for saddles and their ends with a learned potential, and not DFT (82 atoms): 26 s on one shared H100.", "rev-vdW-DF2 force constants of an adsorbate by finite differences in our DFT code, 2 runs (82 atoms): 393 to 399 s each on 16 vCPUs (AMD EPYC)."]}